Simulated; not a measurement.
{"material": "amorphous La₄₆Hf₃₁Al₂₃ oxide", "nominal_atomic_percent": {"Al": 8.66, "Hf": 11.68, "La": 17.33, "O": 62.34}, "how_its_cells_were_made": "The learned potential PET-MAD-S 1.6 cooled 6 melts of about 100 atoms (starting temperature 4400 to 4500 K) at 96 to 99 K/ps, with its pressure corrected to DFT's, to 45% of their starting temperature, and then to 300 K in a few ps. VASP, in r²SCAN+rVV10 without spin, then relaxed each glass's atoms and volume at 0 K. Springs kept the hot anions from pairing. So fast a quench leaves more disorder than a real glass has, and the composition may really crystallise or unmix.", "cell": "Number 2 of 6. One cell's values scatter about the glass's.", "atoms_in_the_cell": {"Al": 8, "Hf": 12, "La": 18, "O": 63}, "structure": {"method": "A learned potential's quench, last relaxed in r²SCAN+rVV10 by our DFT code.", "cubic_cell_side_angstrom": 11.366, "positions_angstrom": {"Al": [[7.79, 7.83, 10.12], [1.78, 10.86, 4.7], [6.37, 1.99, 6.04], [7.18, 8.97, 7.43], [8.71, 9.55, 5.13], [3.96, 1.03, 1.4], [3.48, 7.22, 3.45], [0.64, 3.65, 10.85]], "Hf": [[9.29, 1.43, 4.53], [2.97, 9.64, 1.86], [7.4, 3.96, 3.68], [8.86, 6.37, 5.62], [10.62, 9.28, 11.32], [10.83, 4.5, 3.06], [5.67, 3.92, 8.6], [8.59, 10.99, 1.95], [1.36, 5.31, 5.49], [10.03, 1.11, 10.71], [4.12, 10.66, 7.36], [1.75, 8.48, 6.54]], "La": [[6.57, 7.7, 2.68], [5.01, 7.04, 6.35], [5.99, 10.27, 11.01], [10.66, 10.85, 7.69], [4.0, 4.12, 3.32], [0.97, 1.36, 2.15], [5.62, 10.72, 4.33], [4.87, 6.31, 11.09], [2.91, 1.48, 9.99], [7.1, 2.56, 0.61], [10.52, 6.93, 8.69], [9.44, 5.33, 0.2], [11.17, 8.57, 3.26], [1.47, 6.39, 0.91], [9.92, 3.22, 7.4], [2.69, 2.26, 6.32], [2.4, 5.1, 8.61], [2.4, 9.22, 9.92]], "O": [[6.09, 4.05, 2.16], [2.35, 3.9, 10.54], [0.9, 3.8, 6.84], [10.49, 0.05, 1.16], [1.42, 10.45, 3.03], [2.04, 7.88, 2.64], [11.25, 4.71, 9.65], [9.73, 8.09, 5.12], [0.58, 1.91, 10.89], [11.01, 7.25, 10.93], [6.78, 10.11, 1.95], [4.92, 0.93, 6.4], [4.87, 5.71, 8.33], [8.04, 1.48, 2.69], [6.68, 8.76, 9.11], [7.38, 7.33, 6.73], [8.6, 9.85, 6.87], [5.81, 3.08, 4.74], [3.95, 3.02, 8.44], [10.68, 5.44, 4.86], [6.84, 7.61, 0.24], [1.09, 6.58, 7.11], [2.74, 6.84, 10.2], [7.43, 0.78, 5.32], [4.87, 6.36, 4.2], [8.66, 3.28, 5.14], [8.13, 0.31, 0.02], [4.11, 8.89, 0.3], [9.2, 8.87, 9.92], [9.75, 1.33, 8.77], [2.47, 7.18, 5.06], [10.72, 2.45, 3.39], [1.2, 9.04, 0.61], [7.53, 5.85, 4.24], [9.23, 2.95, 11.07], [3.82, 6.14, 1.83], [4.31, 10.78, 9.35], [9.4, 5.47, 7.25], [4.42, 8.72, 3.16], [0.58, 9.83, 5.54], [3.37, 8.63, 7.68], [5.7, 9.55, 6.66], [5.17, 1.2, 0.15], [9.42, 10.7, 3.95], [1.87, 1.22, 4.52], [3.22, 4.57, 5.83], [1.53, 4.7, 3.54], [3.15, 2.45, 1.9], [7.22, 9.0, 4.41], [6.91, 2.92, 7.45], [4.15, 11.23, 2.65], [8.41, 6.26, 9.77], [11.19, 10.75, 10.05], [2.36, 0.43, 7.86], [3.15, 10.15, 5.55], [9.46, 9.06, 1.61], [10.79, 6.43, 2.24], [10.43, 1.26, 6.12], [2.7, 0.02, 0.55], [8.88, 4.33, 2.32], [0.21, 4.2, 1.08], [0.65, 8.89, 8.19], [6.03, 4.16, 10.48]]}}, "density": {"method": "The volume that VASP's r²SCAN+rVV10 gave after the learned potential's quench.", "known_error": "It was 4% from the measured density (root mean square) in 45 oxide glasses and dense films.", "g_per_cm3": 6.63}, "thermal_conductivity": {"method": "Calculated by the harmonic theory of Allen and Feldman, in r²SCAN+rVV10 without spin, by our plane-wave PAW DFT code. That relaxed the cell's atoms again at its volume, to 0.003 eV/Å, and found its force constants by perturbation theory, at 500 eV and Γ. They were interpolated to 4×4×4 wavevectors, with the long-ranged forces of the Born charges. A mode's diffusivity sums its couplings to the others by the heat flux, and we gave that sum's delta function a Gaussian's standard deviation of 1 meV, which is four spacings of the lower half of the modes. The modes have Bose–Einstein statistics, and the structure is frozen at every temperature. Anharmonicity, the long free paths of sound waves, any electrons' heat and a film's interfaces are left out.", "known_error": "It usually reads low, and it failed its check on films. For about 55 bulk oxide glasses at room temperature, it gave a median 0.8 of the measured value, and 0.65 to 1.1 for eight in ten. About a quarter of those were measured as diffusivities, which we multiplied by our own heat capacities. For 19 oxide and nitride films the median was 0.8 too, but that range was 0.5 to 1.6, and it predicted the changes between one laboratory's films no better than assuming none. In–Zn and In–Ga–Zn oxides read 0.45 to 0.75, and no oxide of Hf or Zr could be checked. Other temperatures are nearly unchecked, and the cold values can be much lower still, as Si₃N₄'s was at 100 K.", "at_300_k_w_per_m_k": 0.729, "along_x_y_and_z_at_300_k_w_per_m_k": [0.666, 0.732, 0.788], "by_temperature_w_per_m_k": {"100 K": 0.385, "150 K": 0.519, "200 K": 0.615, "250 K": 0.682, "300 K": 0.729, "400 K": 0.785, "500 K": 0.816, "600 K": 0.834}}, "dielectric_response": {"method": "Perturbation theory in r²SCAN+rVV10 by our DFT code, on a shifted 2×2×2 mesh, with the ions' part from the harmonic modes at Γ. One soft mode can dominate that part in a cell.", "known_error": "These weren't themselves checked against measurements. In 356 oxide cells both constants were a median 2% above those of a method in VASP, whose static constant erred by about 25% against measured oxides. That one was 1.6 to 1.8 times too high for five of nine films with much La or Zr, and only 0.4 to 0.6 of the four highest measured constants, those of Nb₂O₅, SrTa₂O₆, LaLuO₃ and a bismuth borate.", "electronic_dielectric_constant": 3.93, "static_dielectric_constant": 19.2, "mean_born_charges_e": {"Al": 2.74, "Hf": 4.61, "La": 4.12, "O": -2.4}}, "run_times": ["r²SCAN+rVV10 relaxation, perturbation theory with a field and Allen–Feldman sums in our DFT code (101 atoms): 614 s on 16 vCPUs (AMD EPYC)."]}